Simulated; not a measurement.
{"formula": "WFe4Ge", "space_group": "Imma", "property": "band gap", "method": {"name": "HSE06, without phonons or spin–orbit coupling", "program": "dft", "known_error": "In our tests HSE06 closed several narrow gaps, of up to 0.3 eV, and an optical one of 0.75 eV. A zero can also be false where the real crystal has a lower symmetry."}, "notes": ["The remaining notes are on the crystal's structure and ground state.", "r²SCAN puts the magnetic metals Cr, Fe and Co too low in energy beside many of their compounds, so one that has been made can seem unstable, most of all where that element is among its competing phases.", "r²SCAN can give a metal moments that are too large, or that the real one lacks, and can choose the wrong order."], "caution": "The crystal's structure or ground state is in some doubt; see the notes after the results.", "values": {"band_gap_eV": 0.0}, "structure": {"cell": {"a": 4.184, "b": 8.535, "c": 8.524}, "sites": [["W", "4e", 0, 0.25, 0.1203], ["Fe", "8h", 0, 0.0752, 0.3721], ["Fe", "8h", 0, 0.0838, 0.873], ["Ge", "4e", 0, 0.25, 0.6085]], "relaxed_in": "r²SCAN", "starting_structure": "a calculated one from the Alexandria database"}, "ground_state": {"method": "r²SCAN", "program": "dft", "energy_above_hull_meV_per_atom": 103, "band_gap_eV": 0.0, "band_gap_with_spin_orbit_eV": 0.0, "magnetic_order": "antiferromagnetic"}, "notes_on_the_results": {"notes": ["The remaining notes are on the crystal's structure and ground state.", "Against the structure on which the magnetic orders were first compared, the lowest one's relaxation strains the crystal by up to 1.7% and shifts atoms by up to 0.10 Å."]}, "run_times": {"this_property": ["HSE06 single point with band energies (24 atoms, 72 k-points, bands at 12 k-points, spin-polarised): 2.5 min on 32 vCPUs (Intel Xeon).", "HSE06 single point (24 atoms, 72 k-points, spin-polarised): 2.9 min on 16 vCPUs (Intel Xeon).", "Together these used 2.1 vCPU-hours."]}}